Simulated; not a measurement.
{"formula": "AgMoO2(PO4)", "space_group": "P2_1/c", "property": "point defect", "of": {"defect": "Cd on Ag's site", "site": ["Ag", "4e", 0.3725, 0.7019, 0.8587]}, "method": {"name": "HSE06 supercell at one k-point, with the atoms held where r²SCAN left them after a search in PBEsol, and corrected for its size", "program": "VASP 6.6.1, with our DFT code for the band gap and the permittivities, and pydefect 0.10.1 for the correction"}, "notes": ["Only the nearest neighbours are listed, so longer bonds may be left out.", "In such a compound of Mo, HSE06's gap may be too wide as well as too narrow, and the levels' depths err with it.", "The remaining notes are on the crystal's structure and ground state.", "r²SCAN puts Cu's and Ag's filled d levels too high, so such a compound's gap is typically 0.8 to 1.5 eV too narrow, and can close."], "caution": "Some of these results are doubtful; see the notes after them.", "values": {"host_band_gap_eV": 3.35, "stable_charges": [1, 0], "further_charges_may_be_stable": true, "transition_levels": [{"charges": "+1/0", "above_valence_band_eV": 2.42, "below_conduction_band_eV": 0.93}]}, "structure": {"cell": {"a": 6.346, "b": 11.924, "c": 13.408, "beta": 115.66}, "sites": [["Ag", "4e", 0.0829, 0.213, 0.1255], ["Ag", "4e", 0.3725, 0.7019, 0.8587], ["Mo", "4e", 0.1438, 0.1014, 0.8851], ["Mo", "4e", 0.3759, 0.6019, 0.1311], ["P", "4e", 0.1897, 0.1129, 0.4356], ["P", "4e", 0.3663, 0.5414, 0.6233], ["O", "4e", 0.0373, 0.1644, 0.7556], ["O", "4e", 0.0626, 0.5683, 0.1208], ["O", "4e", 0.1072, 0.9613, 0.8581], ["O", "4e", 0.1492, 0.6164, 0.5959], ["O", "4e", 0.1957, 0.2374, 0.4656], ["O", "4e", 0.2741, 0.6752, 0.0078], ["O", "4e", 0.2918, 0.0704, 0.0624], ["O", "4e", 0.2955, 0.096, 0.3526], ["O", "4e", 0.3342, 0.0509, 0.5429], ["O", "4e", 0.444, 0.7037, 0.2316], ["O", "4e", 0.4765, 0.1083, 0.9174], ["O", "4e", 0.4961, 0.5248, 0.7476]], "relaxed_in": "r²SCAN", "starting_structure": "a calculated one from the Materials Project"}, "ground_state": {"method": "r²SCAN", "program": "our DFT code", "energy_above_hull_meV_per_atom": 0, "magnetic_order": "none"}, "notes_on_the_results": {"notes": ["Charges from +1 to −1 were calculated, in a supercell of 144 atoms whose images lie 12.7 Å apart. There, at one mean-value k-point, away from Γ, VASP relaxed 14 defect structures with PBEsol, and then, with r²SCAN, the best at each charge that the defect held. A relaxation stops, often at its first step in the second functional, once it is predicted to gain under 4 meV more in the first or 8 meV in the second, and that gain is counted. One that runs out of steps may have up to 50 meV left. The size correction (after Kumagai and Oba) uses a static permittivity of 12.9 to 18.3 by axis. Of two sites it is on the one that is lowest at a charge of +1, by 0.03 eV in PBEsol. Its other charges were started only there, and on another site its levels may differ.", "VASP then ran HSE06 on three of the defect's structures and on the perfect cell, with the atoms held. Those are the states that were stable in r²SCAN or might become so, and the hybrid hasn't tested any other charge. The valence-band top is the perfect cell's highest level, moved by r²SCAN's step from its k-point to the true top, and the gap of 3.4 eV is HSE06's by our DFT code.", "As the Fermi level rises through the gap, the defect's charge goes from +1 to 0. (+1/0) lies 2.42 eV above the valence-band top and 0.93 eV below the conduction-band bottom. No negative state was found to be stable in the gap (but no starting structure put a second electron into the first one's distortion).", "Counting from the valence-band top, the study from r²SCAN's energies, in the same gap, has (+1/0) at 2.29 eV. That study's energy at a charge of 0 isn't plain r²SCAN's, whose self-interaction tends to spread a carrier. The trapped electron's energy is taken from its orbital, as calculated in the same structure without that carrier.", "At a charge of +1, it has 6 O at 2.24 to 2.51 Å, where Ag had 4 O at 2.25 to 2.51 Å (of which 2 O are now 2.91 to 3.35 Å away), and lies 1.2 Å off the site. At a charge of 0, with one unpaired electron and 81% of the atoms' spin on one Mo, it has 5 O at 2.18 to 2.46 Å, where Ag had 4 O at 2.25 to 2.51 Å, and lies 0.5 Å off the site.", "At a charge of 0, HSE06 leaves a force of 1.4 eV/Å, net of any in the perfect cell, on an atom, so that state might gain up to some tenths of an eV by relaxing. With self-interaction taken out, the study in r²SCAN traps an electron 1.06 eV from the conduction-band bottom, at a charge of 0. Methods can differ by half an eV or more on such a carrier, even on one structure.", "At a charge of −1 the extra electrons spread widely from each of the search's usual starting structures that settled in PBEsol, whose conduction band lies too low. A DX centre isn't ruled out."], "on_the_method": {"known_error": "Twenty donors' levels were 0.13 eV from measured ones on average, but the eight deeper than 0.1 eV were 0.3 off and the worst 1.2."}}, "run_times": {"this_property": ["Our DFT code, r²SCAN single point (72 atoms, 12 k-points): 20 s on 16 vCPUs (Intel Xeon).", "Our DFT code, HSE06 single point with band energies (72 atoms, 6 k-points, bands at 1 k-point): 4.4 min on 32 vCPUs (Intel Xeon).", "Our DFT code, r²SCAN single point with band energies (72 atoms, 24 k-points, bands at 4 k-points): 16 s on 16 vCPUs (AMD EPYC).", "Our DFT code, r²SCAN DFPT Γ-point phonons, permittivity and Born charges with their ground state (72 atoms, 20 k-points, further k-points of its own for the field's response): 19 min on 16 vCPUs (Intel Xeon).", "pydefect, finite-size charge corrections, 25 runs: 2 to 3 s each on 4 vCPUs, summing to 60 s.", "Its runs, timed or not, include those on the perfect crystal, and the semilocal search for the defect's structures."]}}